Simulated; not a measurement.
{"formula": "ZnGeN2", "space_group": "P2_1/c", "property": "Seebeck coefficient against doping and temperature", "of": {"carriers": "holes"}, "method": {"name": "Boltzmann equation at a constant relaxation time, on HSE06's bands with spin–orbit coupling, as our own script fitted them to its levels and r²SCAN's", "program": "The DFT code and BoltzTraP2 26.3.1", "known_error": "In our only tests with gaps over 1 eV in r²SCAN, on three oxides and TiCoSb, whose gaps reach 2.2 eV, it fell short of all 14 measured coefficients, typically by a third."}, "notes": ["BoltzTraP2 interpolated the bands from 204 k-points that symmetry leaves distinct, and misses further points near the edges by about 1 meV.", "Each mass is that of one parabolic band with as many holes and the same conductivity or Seebeck coefficient.", "The values without an axis are for grains of all orientations side by side. In so low a symmetry the axes are the conductivity's principal ones, which are found anew at each doping and temperature.", "While one sign of carrier conducts, the coefficient depends on how the relaxation time changes with energy, and not on its length. The second set of values has scattering in proportion to the density of states, which in doped crystals missed measurements by more, nearly always falling short, and sometimes had the wrong sign.", "Doping only moves the Fermi level in the static crystal's bands, which is crude at 10²¹ per cm³. Phonon drag and polarons are left out, and whether the crystal can be so doped or so heated isn't calculated.", "The remaining notes are on the crystal's structure and ground state.", "The gap in r²SCAN is typically 20 to 30% too narrow, by our tests."], "caution": "Some of these results are doubtful; see the notes after them.", "structure": {"cell": {"a": 5.477, "b": 6.381, "c": 5.47, "beta": 91.22}, "sites": [["Zn", "4e", 0.1751, 0.1325, 0.4063], ["Ge", "4e", 0.3327, 0.6373, 0.4156], ["N", "4e", 0.2038, 0.6468, 0.101], ["N", "4e", 0.3206, 0.1218, 0.0766]], "relaxed_in": "r²SCAN", "starting_structure": "a calculated one from the Alexandria database"}, "values": {"net_doping_per_cm3": [1e+18, 1e+19, 1e+20, 1e+21], "seebeck_coefficient_microvolt_per_K": {"300 K": [614, 416, 223, 78], "600 K": [707, 509, 313, 138], "900 K": [763, 565, 368, 182]}, "seebeck_coefficient_with_scattering_by_density_of_states_microvolt_per_K": {"300 K": [577, 379, 186, 42], "600 K": [653, 455, 259, 81], "900 K": [700, 502, 305, 117]}, "seebeck_coefficient_by_axis_microvolt_per_K": {"best conducting": {"300 K": [587, 389, 197, 86], "600 K": [677, 478, 284, 150], "900 K": [736, 538, 341, 191]}, "second": {"300 K": [650, 452, 255, 62], "600 K": [732, 534, 336, 115], "900 K": [779, 581, 383, 161]}, "third": {"300 K": [643, 444, 248, 89], "600 K": [729, 531, 334, 151], "900 K": [782, 584, 386, 196]}}, "conductivity_over_relaxation_time_1e18_per_ohm_m_s": {"300 K": [0.018, 0.18, 1.8, 17], "600 K": [0.017, 0.17, 1.6, 15], "900 K": [0.015, 0.15, 1.5, 13]}, "conductivity_over_relaxation_time_by_axis_1e18_per_ohm_m_s": {"best conducting": {"300 K": [0.03, 0.3, 2.8, 19], "600 K": [0.022, 0.22, 2.1, 18], "900 K": [0.017, 0.17, 1.6, 16]}, "second": {"300 K": [0.014, 0.14, 1.5, 19], "600 K": [0.017, 0.17, 1.7, 16], "900 K": [0.016, 0.16, 1.6, 14]}, "third": {"300 K": [0.0099, 0.1, 1.0, 12], "600 K": [0.011, 0.11, 1.1, 12], "900 K": [0.011, 0.11, 1.1, 11]}}, "fermi_level_below_the_valence_band_top_eV": {"300 K": [-0.13, -0.07, 0.0, 0.12], "600 K": [-0.3, -0.18, -0.06, 0.1], "900 K": [-0.51, -0.33, -0.15, 0.06]}, "conductivity_mass_in_electron_masses": {"300 K": [1.6, 1.6, 1.6, 1.7], "600 K": [1.7, 1.7, 1.7, 1.8], "900 K": [1.9, 1.9, 1.9, 2.1]}, "seebeck_mass_in_electron_masses": {"300 K": [2.5, 2.5, 2.5, 2.7], "600 K": [2.6, 2.6, 2.6, 2.7], "900 K": [2.7, 2.7, 2.7, 2.7]}, "highest_power_factor_over_relaxation_time_1e10_W_per_m_K2_s": {"300 K": 11, "600 K": 29, "900 K": 45}, "doping_at_that_power_factor_per_cm3": {"300 K": 4e+20, "600 K": 9e+20, "900 K": 1e+21}, "seebeck_coefficient_at_that_power_factor_microvolt_per_K": {"300 K": 118, "600 K": 143, "900 K": 182}, "gap_of_these_bands_eV": 3.03}, "ground_state": {"method": "r²SCAN", "program": "dft", "energy_above_hull_meV_per_atom": 81, "magnetic_order": "none"}, "notes_on_the_results": {"notes": ["The bands are r²SCAN's, corrected by a fit to HSE06's own levels at 40 k-points. Near the edges the fit misses a point that is left out of it by about 4 meV, on average.", "The bands have a gap of 3.03 eV, against a gap of 2.06 eV in r²SCAN with spin–orbit coupling.", "Within 0.3 eV of their top, the valence bands have maxima at Γ (one valley), at Γ (one valley, 0.06 eV lower) and at Γ (one valley, 0.24 eV lower).", "The highest power factor is sought among the dopings of 10¹⁷ to 10²¹ per cm³ that give the coefficient the carriers' own sign, and leave the Fermi level within 0.5 eV of the gap. At 900 K it is still rising at one of those limits.", "The remaining notes are on the crystal's structure and ground state.", "The crystal lies 81 meV per atom above another structure of this formula, a measured one (COD 1528213) in space group Pna2_1."]}, "run_times": {"this_property": ["r²SCAN+SOC single point with band energies, 5 runs (16 atoms, 54 k-points): from 20 s (bands at 10 k-points) to 43 s (bands at 100 k-points) on 16 vCPUs (Intel Xeon), summing to 2.8 min.", "Gaussian-process model of a hybrid's correction to the bands, 3 runs: 1 s each on 4 vCPUs (Intel Xeon), summing to 3 s.", "HSE06+SOC single point with band energies, 3 runs (16 atoms, 3×3×3 k-mesh, light settings): from 2.0 min to 2.7 min (both of those: bands at 9 k-points) on 16 vCPUs (Intel Xeon), summing to 7.3 min.", "BoltzTraP2, band interpolation and Boltzmann transport (16 atoms, 8 bands, 204 irreducible k-points): 5 s on 4 vCPUs (Intel Xeon).", "BoltzTraP2, band interpolation and search for valleys (16 atoms, 8 bands, 204 irreducible k-points): 3 s on 4 vCPUs (Intel Xeon).", "Together these used 2.7 vCPU-hours."]}}